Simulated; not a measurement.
{"material": "amorphous Ge₃₉Se₆₁", "family": "selector and phase-change alloys", "design": {"base": "Se", "second": "Ge", "second_percent": 39, "third": null, "third_percent": 0, "fourth": null, "fourth_percent": 0}, "nominal_atomic_percent": {"Ge": 39.0, "Se": 61.0}, "method": "One cell of this glass, which learned potentials quenched from the melt and DFT then relaxed. One cell's values scatter about the glass's. The melts were cooled under a load, which was chosen to bring six trial glasses near their measured densities. So fast a quench leaves more disorder than a real glass has, and the composition may really crystallise or unmix. VASP then calculated the cells in r²SCAN+rVV10 at one k-point, without spin. A cell counts as relaxed if no force is over 0.15 eV/Å. A learned potential proposes how the ions follow a strain or a field, and directions in which it slides are pinned. That can leave one cell's modulus a fifth too high. The moduli are Voigt's averages, an upper bound. Neighbours are counted within 0.4 Å of the sum of their covalent radii but not across four-membered rings, and their means are over the atoms. The mean bond length averages each kind of bond's median. The formation energy is from the elements' crystals and molecules, whose runs had their own cutoff and k-meshes, with no correction. The electrons' responses are plain r²SCAN's. The spectrum is of independent electrons on a finer mesh, with the empty bands raised by HSE06's shift. Tauc's line is fitted where α is 100,000 to 400,000 per cm. The index is at 1550 nm, from that spectrum alone. The index leaves out the defects' absorption, below the Tauc gap or under 0.25 eV in r²SCAN. A nearly gapless cell's index can be a fifth from the others'.", "check_against_measurements": {"summary": "Against measurements on chalcogenide films and glasses, this method's mean error, and its root-mean-square error in a change, were: density 3% low and 4% (32 cases, and 1 with no value); Young's modulus 14% low and 20% (32 cases); index 7% high and 11% (18 cases); dielectric constant κ 4% high and 24% (8 cases, and 2 with no value); Tauc gap 22% low and 29% (27 cases). Over amorphous materials of all sorts, they were 1% high and 2% for 50 bond lengths, and 1% high and 13% for 53 coordination numbers. Between like materials the Tauc gap did no better than predicting no change. There were too few cases to judge dielectric constant κ. No formation energy or thermal conductivity was compared.", "properties": {"density": {"bar": "met", "least_change_taken_as_resolved": "10%"}, "Young's modulus": {"bar": "missed, with an error in a change of 20%, against a bar of 13% and 44% for predicting no change", "least_change_taken_as_resolved": "22%"}, "refractive index": {"bar": "missed, with an error in a change of 11%, against a bar of 3.5% and 22% for predicting no change", "least_change_taken_as_resolved": "13%"}, "mean bond length": {"bar": "missed, with an error in a change of 2.7% among films, against a bar of 2% and 22% for predicting no change", "least_change_taken_as_resolved": "4%"}, "mean coordination number": {"bar": "missed, with an error in a change of 13% (15% among films), against a bar of 10% and 69% for predicting no change", "least_change_taken_as_resolved": "17%"}}, "failed": {"Tauc gap, between like materials": "an error in a change of 29%, against a bar of 9% and 24% for predicting no change"}}, "atoms_in_the_cell": {"Ge": 39, "Se": 61}, "density_g_per_cm3": 4.406, "youngs_modulus_gpa": 20.72, "mean_coordination": 2.74, "mean_bond_length_angstrom": 2.406, "formation_energy_ev_per_atom": -0.186, "bulk_modulus_gpa": 15.417, "shear_modulus_gpa": 8.119, "failures": [], "structure_from_the_learned_potential": {"cubic_cell_side_angstrom": 14.147, "positions_angstrom": {"Ge": [[3.644, 9.412, 6.307], [9.493, 7.213, 0.138], [0.873, 0.533, 8.236], [6.359, 5.552, 1.807], [1.76, 4.967, 1.695], [0.667, 13.694, 11.684], [7.667, 2.154, 1.841], [3.545, 7.664, 9.007], [13.031, 3.833, 7.277], [1.972, 11.392, 9.459], [6.09, 8.643, 13.674], [10.767, 7.378, 7.546], [7.831, 2.023, 12.271], [8.268, 12.679, 11.027], [11.912, 12.473, 6.674], [5.096, 8.714, 2.999], [7.326, 2.36, 5.502], [5.179, 6.359, 10.494], [2.041, 4.956, 12.179], [10.629, 12.46, 3.556], [1.185, 6.535, 7.138], [9.752, 9.914, 5.342], [13.667, 2.564, 10.826], [13.562, 2.07, 0.21], [2.901, 7.015, 0.817], [10.655, 10.366, 13.182], [11.721, 7.193, 10.821], [10.091, 10.041, 8.902], [6.998, 3.587, 8.934], [2.032, 12.605, 5.829], [4.422, 1.289, 6.347], [6.26, 13.507, 14.139], [0.756, 0.162, 3.158], [10.615, 13.689, 1.262], [3.417, 11.422, 12.981], [14.06, 4.904, 4.194], [0.239, 12.324, 0.553], [12.809, 7.732, 14.036], [7.597, 0.23, 8.258]], "Se": [[4.512, 9.818, 8.45], [6.602, 12.3, 9.51], [6.834, 9.512, 1.574], [1.681, 1.653, 10.725], [8.695, 5.871, 1.92], [5.289, 3.428, 5.309], [14.034, 13.687, 5.827], [1.885, 7.271, 12.822], [12.411, 1.193, 12.243], [7.774, 4.115, 11.165], [5.366, 6.461, 3.741], [8.076, 8.012, 12.537], [3.094, 13.051, 7.91], [1.229, 10.574, 13.369], [2.5, 3.555, 14.089], [11.394, 5.236, 8.326], [8.691, 10.886, 7.226], [12.191, 9.228, 8.072], [3.516, 6.936, 6.509], [0.287, 11.876, 2.815], [5.389, 10.111, 4.87], [2.958, 9.061, 1.988], [11.953, 10.683, 4.75], [5.674, 1.102, 12.658], [10.452, 11.718, 10.511], [4.301, 12.409, 0.772], [8.572, 11.085, 3.698], [1.219, 4.203, 7.579], [8.894, 2.802, 3.747], [9.298, 7.818, 9.479], [1.295, 0.3, 0.381], [5.13, 6.396, 14.0], [12.551, 3.281, 5.028], [5.653, 3.344, 1.452], [8.712, 3.056, 7.322], [3.228, 13.691, 4.17], [11.12, 5.948, 13.077], [13.921, 12.786, 9.444], [5.617, 1.691, 9.01], [9.719, 7.517, 5.432], [13.921, 4.855, 11.377], [9.197, 2.394, 0.043], [12.212, 1.163, 2.08], [12.473, 2.045, 8.75], [2.158, 4.146, 3.893], [3.631, 4.406, 10.554], [12.544, 9.254, 11.98], [10.845, 8.835, 1.234], [7.911, 11.996, 13.282], [1.529, 10.257, 5.737], [12.104, 12.376, 13.843], [13.858, 7.013, 5.356], [1.089, 7.919, 9.038], [6.597, 0.087, 5.75], [6.206, 5.698, 8.33], [6.977, 14.068, 2.189], [13.547, 5.337, 1.911], [4.811, 9.714, 12.015], [10.515, 14.014, 5.386], [3.261, 12.881, 11.146], [9.18, 0.723, 10.826]]}}, "structure_relaxed_by_dft": {"cubic_cell_side_angstrom": 14.232, "positions_angstrom": {"Ge": [[3.637, 9.393, 6.369], [9.505, 7.164, 0.105], [0.881, 0.638, 8.174], [6.398, 5.552, 1.674], [1.932, 5.153, 1.825], [0.643, 13.798, 11.656], [7.616, 2.033, 1.755], [3.671, 8.191, 9.73], [13.118, 4.009, 7.369], [1.928, 11.521, 9.298], [6.25, 9.266, 14.048], [10.762, 7.443, 7.557], [7.845, 1.958, 12.239], [8.358, 12.723, 11.101], [12.181, 12.538, 6.842], [5.297, 8.616, 3.138], [7.339, 2.143, 5.448], [5.296, 6.287, 10.564], [2.026, 5.029, 12.388], [10.902, 12.695, 3.769], [1.36, 6.723, 7.404], [9.893, 10.1, 5.391], [13.743, 2.63, 10.874], [13.696, 2.191, 0.14], [3.161, 7.078, 0.865], [10.662, 10.287, 13.433], [11.687, 7.164, 10.839], [10.13, 10.075, 9.017], [6.921, 3.508, 8.903], [2.072, 12.698, 5.76], [4.316, 1.093, 6.046], [6.176, 13.519, 14.064], [0.726, 0.411, 2.974], [10.749, 13.802, 1.422], [3.27, 11.312, 12.714], [0.031, 5.135, 4.376], [0.221, 12.495, 0.517], [12.809, 7.488, 14.026], [7.56, 0.165, 8.306]], "Se": [[4.436, 10.114, 8.461], [6.638, 12.32, 9.647], [7.272, 9.177, 2.05], [1.675, 1.703, 10.77], [8.762, 5.65, 1.763], [5.317, 3.168, 5.019], [14.157, 13.784, 5.783], [1.828, 7.291, 13.122], [12.459, 1.316, 12.338], [7.801, 4.053, 11.116], [5.352, 6.282, 3.67], [8.221, 8.311, 12.766], [3.084, 13.255, 7.858], [1.073, 10.692, 13.405], [2.514, 3.639, 0.059], [11.297, 5.255, 8.296], [8.868, 11.07, 7.312], [12.225, 9.254, 8.176], [3.488, 7.016, 6.393], [0.251, 12.187, 2.81], [5.522, 9.949, 5.062], [3.23, 9.134, 2.019], [12.135, 10.767, 4.872], [5.669, 1.018, 12.545], [10.513, 11.634, 10.744], [4.311, 12.187, 0.442], [8.811, 11.389, 3.774], [1.171, 4.391, 7.887], [8.958, 2.417, 3.666], [9.294, 7.843, 9.531], [1.347, 0.35, 0.322], [5.325, 6.648, 14.04], [12.747, 3.454, 5.098], [5.694, 3.336, 1.274], [8.653, 3.026, 7.265], [3.349, 13.725, 4.083], [11.004, 5.844, 13.002], [13.926, 13.037, 9.427], [5.589, 1.603, 9.02], [9.745, 7.687, 5.439], [13.967, 4.887, 11.61], [9.189, 2.185, 14.191], [12.368, 1.301, 2.058], [12.551, 2.157, 8.771], [2.238, 4.285, 4.026], [3.512, 4.565, 10.638], [12.498, 9.192, 12.093], [11.013, 8.609, 1.294], [8.003, 12.129, 13.387], [1.573, 10.357, 5.707], [12.142, 12.479, 14.002], [13.952, 7.14, 5.709], [1.193, 8.057, 9.341], [6.573, 14.122, 5.813], [5.906, 5.523, 8.279], [6.719, 14.088, 2.069], [13.837, 5.739, 2.11], [4.358, 9.405, 11.815], [10.749, 14.181, 5.668], [3.148, 12.984, 11.072], [9.264, 0.677, 10.825]]}}, "run_times": ["melt and quench on a learned NEP in LAMMPS, and an anneal on PET-MAD-S 1.6, 6 runs (100 atoms): 710 to 750 s each on 4 vCPUs (Intel Xeon).", "r²SCAN+rVV10 relaxation in VASP, 6 runs (100 atoms): 349 to 3,459 s each on 16 vCPUs (AMD EPYC, Intel Xeon).", "r²SCAN response to a field in VASP, 4 runs (100 atoms): 1,932 to 2,663 s each on 16 vCPUs (AMD EPYC).", "r²SCAN+rVV10 force constants in VASP, 4 runs (100 atoms): 472 to 861 s each on 16 vCPUs (AMD EPYC, Intel Xeon).", "r²SCAN+rVV10 elastic constants in VASP, 6 runs (100 atoms): 705 to 1,176 s each on 16 vCPUs (AMD EPYC, Intel Xeon).", "HSE06 levels in VASP, 4 runs (100 atoms): 139 to 193 s each on 16 vCPUs (AMD EPYC, Intel Xeon).", "r²SCAN optical spectrum in VASP, 4 runs (100 atoms): 333 to 849 s each on 16 vCPUs (AMD EPYC, Intel Xeon)."]}